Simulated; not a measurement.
{"formula": "Ac6BiO12", "space_group": "R-3", "property": "electric field gradients and quadrupole couplings", "method": {"name": "r²SCAN", "program": "dft", "known_error": "In our tests on 74 crystals, none a known magnet or with a U, 83 quadrupole couplings lay typically 10% from the measured ones, but small ones can be far off, and in four salts with nearly degenerate d orbitals Fe's Mössbauer splittings were mostly 1.6 to 3 times too large."}, "notes": ["The gradients are for atoms at rest. Vzz is the tensor's principal value of largest size. A coupling is the size of eQVzz/h, for the isotope's tabulated quadrupole moment Q (Stone, IAEA, INDC(NDS)-0833, 2021, and for Bi arXiv:2503.19488). A site's number counts its element's sites in the structure's order. The gradients are calculated with harder PAW data than usual, which can change the gradients at elements other than Bi by about a tenth.", "Spin–orbit coupling is left out, which can move the gradients at and beside Bi. In our tests it moved some heavy elements' by next to nothing, and Bi's in Bi₂Se₃ by over half.", "The gradients are those of the magnetic state, whose order, uneven filling of the orbitals or slight distortion can give a site a gradient or an asymmetry that the structure's symmetry forbids. Where it makes a site's atoms differ, the largest is given. An NQR line leaves out the hyperfine field of that order, which would split it.", "The remaining notes are on the crystal's structure and ground state.", "r²SCAN can give a metal moments that are too large, or that the real one lacks, and can choose the wrong order."], "caution": "Some of these results are doubtful; see the notes after them.", "values": {"sites": {"Bi": {"Vzz_1e21_V_per_m2": 14.9, "asymmetry": 0.0, "Vzz_axis": "along c", "isotope": "209Bi", "quadrupole_coupling_size_MHz": 152, "highest_NQR_line_MHz": 25.4}, "Ac": {"Vzz_1e21_V_per_m2": 23.3, "asymmetry": 0.88}, "O1": {"Vzz_1e21_V_per_m2": 1.55, "asymmetry": 0.27, "isotope": "17O", "quadrupole_coupling_size_MHz": 0.96, "highest_NQR_line_MHz": 0.284}, "O2": {"Vzz_1e21_V_per_m2": 9.08, "asymmetry": 0.05, "isotope": "17O", "quadrupole_coupling_size_MHz": 5.62, "highest_NQR_line_MHz": 1.69}}}, "structure": {"cell": {"a": 10.779, "c": 10.305}, "sites": [["Bi", "3a", 0, 0, 0], ["Ac", "18f", 0.0508, 0.2575, 0.6537], ["O", "18f", 0.0391, 0.2279, 0.4047], ["O", "18f", 0.043, 0.1887, 0.8931]], "relaxed_in": "r²SCAN", "starting_structure": "a calculated one from the Alexandria database"}, "ground_state": {"method": "r²SCAN", "program": "dft", "energy_above_hull_meV_per_atom": 41, "magnetic_order": "ferromagnetic"}, "notes_on_the_results": {"notes": ["By Löwdin's projections, Bi's p orbital along the axis of Vzz holds 0.55 electrons, and the two across it 0.56 each on average. These counts move charge from anions to cations, so they compare only between sites with like neighbours, and to about 0.03 electron. In our tests an imbalance of under 0.2 electron followed the gradient poorly.", "At Ac, O1 and O2, a coarser mesh of k-points may change the gradient by up to a quarter, or by 0.04 × 10²¹ V/m² where it is small.", "Where the asymmetry is near 1, Vzz's sign and axis say little.", "The remaining notes are on the crystal's structure and ground state.", "The ground state's Fermi level lies less than 0.1 eV below a gap of about 2.1 eV, with 1 hole between them for every 19 atoms. The crystal's carriers and moments are those of holes in its anions' p bands. A functional without exact exchange spreads such holes too far, and so can a hybrid on the same symmetric structure. A real crystal would probably trap them, on single anions or in bonds between two, and not be a magnetic metal."]}, "run_times": {"this_property": ["r²SCAN single point with electric field gradients, 2 runs (19 atoms, spin-polarised, 800 eV cutoff): 1.9 min (275 k-points) and 4.3 min (540 k-points) on 16 vCPUs (Intel Xeon).", "r²SCAN single point (19 atoms, 275 k-points, spin-polarised): 80 s on 16 vCPUs (Intel Xeon).", "Together these used 2.0 vCPU-hours."]}}